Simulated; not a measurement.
{"series": "Fluorite oxides, in a cell of 32 formula units, as a (101) film at -2% strain", "what_changes": "the host", "about": "These values are gathered from the members' own records, and the series may have further members that aren't given here. A pair of members is compared in the methods that have both. The methods disagree on it if two put it in opposite orders, each by more than any stated margin, and it's otherwise too close to tell if one is within that margin. Signs are counted likewise. A percentage is null where the mean size is within the margin. Agreement between methods doesn't show that they're right.", "quantities": [{"quantity": "the monoclinic (P2₁/c) phase's energy over that of the polar phase in the film's named orientation, in meV per formula unit", "methods_and_checks": ["DFT, from structures that the learned potential PET-MAD proposed. Each semilocal functional has its own relaxations, and any other method is a single point on those of r²SCAN+rVV10. A film is a bulk cell, strained from its own composition's stress-free polar phase. This phase takes its lowest orientation on that plane in r²SCAN+rVV10, while the polar one that it's set against isn't turned. The other methods mostly keep that orientation, which needn't be their lowest. The nearest checks against measurements follow, for r²SCAN+rVV10. The tetragonal phase's energy over the monoclinic's at 0 K, against the heats of that change in hot HfO2 and ZrO2: 28% too high on 2 values (mark 30%); the change is 98% off. This missed our marks. Whether the dopants with which one lab found a high remanent polarisation (Y, La, Sr, Ba, Nd, Sm and Er) favour polar over monoclinic HfO2, at 6.25%, more than those with a low one (Al, Ga, In, Mg, Co and Ni): 42 of 42 pairs go the right way. This met our marks. The order within either group wasn't tested. Which way HfO2's phases move with more Y, Sr, Ba, Mg or Ce, against experiment: 5 of 6 go the right way. This met our marks. The wrong one is Mg's."], "members": [{"member": "Hf0.5Zr0.5O2", "note": "Its own record lists a doubt. The cell that is listed as the monoclinic phase is strongly distorted, and lies 36% of the way to the tetragonal phase.", "r²SCAN": 9.6, "PBEsol": 21.5, "LDA": 41.5, "HSE06": -8.2}, {"member": "HfO2", "note": "Its own record lists a doubt. The cell that is listed as the monoclinic phase is strongly distorted, and lies 33% of the way to the tetragonal phase.", "r²SCAN": 6.2, "PBEsol": 19.9, "LDA": 41.7, "HSE06": -15.9}, {"member": "ZrO2", "note": "Its own record lists a doubt. The cell that is listed as the monoclinic phase is strongly distorted, and lies 40% of the way to the tetragonal phase.", "r²SCAN": 13.2, "PBEsol": 23.2, "LDA": 41.1, "HSE06": 0.0}]}, {"quantity": "the tetragonal (P4₂/nmc) phase's energy over that of the polar phase in the film's named orientation, in meV per formula unit", "methods_and_checks": ["DFT, from structures that the learned potential PET-MAD proposed. Each semilocal functional has its own relaxations, and any other method is a single point on those of r²SCAN+rVV10. A film is a bulk cell, strained from its own composition's stress-free polar phase. This phase takes its lowest orientation on that plane in r²SCAN+rVV10, while the polar one that it's set against isn't turned. The other methods mostly keep that orientation, which needn't be their lowest. The nearest checks against measurements follow, for r²SCAN+rVV10. The tetragonal phase's energy over the monoclinic's at 0 K, against the heats of that change in hot HfO2 and ZrO2: 28% too high on 2 values (mark 30%); the change is 98% off. This missed our marks. Whether the dopants with which one lab found a high remanent polarisation (Y, La, Sr, Ba, Nd, Sm and Er) favour polar over monoclinic HfO2, at 6.25%, more than those with a low one (Al, Ga, In, Mg, Co and Ni): 42 of 42 pairs go the right way. This met our marks. The order within either group wasn't tested. Which way HfO2's phases move with more Y, Sr, Ba, Mg or Ce, against experiment: 5 of 6 go the right way. This met our marks. The wrong one is Mg's."], "members": [{"member": "Hf0.5Zr0.5O2", "r²SCAN+rVV10": 53.8, "r²SCAN": 55.8, "PBEsol": 49.4, "LDA": 37.1, "HSE06": 50.5}, {"member": "HfO2", "r²SCAN+rVV10": 83.3, "r²SCAN": 83.8, "PBEsol": 76.3, "LDA": 69.4, "HSE06": 74.7}, {"member": "ZrO2", "r²SCAN+rVV10": 25.8, "r²SCAN": 29.0, "PBEsol": 23.7, "LDA": 6.0, "HSE06": 28.0}], "agreement": {"margin": 2.0, "all methods": {"on_each_member's_sign": {"agree": 3, "disagree": 0}, "on_each_pair's_order": {"agree": 3, "disagree": 0}}, "r²SCAN against r²SCAN+rVV10": {"on_each_member's_sign": {"agree": 3, "disagree": 0}, "on_each_pair's_order": {"agree": 3, "disagree": 0}, "mean_difference": 1.9, "mean_absolute_difference_as_percent_of_the_mean_size": 3.5, "mean_absolute_difference_in_changes_between_members_as_percent_of_their_mean_size": 4.7}, "PBEsol against r²SCAN+rVV10": {"on_each_member's_sign": {"agree": 3, "disagree": 0}, "on_each_pair's_order": {"agree": 3, "disagree": 0}, "mean_difference": -4.5, "mean_absolute_difference_as_percent_of_the_mean_size": 8.3, "mean_absolute_difference_in_changes_between_members_as_percent_of_their_mean_size": 8.5}, "LDA against r²SCAN+rVV10": {"on_each_member's_sign": {"agree": 3, "disagree": 0}, "on_each_pair's_order": {"agree": 3, "disagree": 0}, "mean_difference": -16.8, "mean_absolute_difference_as_percent_of_the_mean_size": 30.9, "mean_absolute_difference_in_changes_between_members_as_percent_of_their_mean_size": 10.3}, "HSE06 against r²SCAN+rVV10": {"on_each_member's_sign": {"agree": 3, "disagree": 0}, "on_each_pair's_order": {"agree": 3, "disagree": 0}, "mean_difference": -3.23, "mean_absolute_difference_as_percent_of_the_mean_size": 8.7, "mean_absolute_difference_in_changes_between_members_as_percent_of_their_mean_size": 18.8}}}, {"quantity": "the best-oriented polar phase's energy over that of the polar phase in the film's named orientation, in meV per formula unit", "methods_and_checks": ["DFT, from structures that the learned potential PET-MAD proposed. Each semilocal functional has its own relaxations, and any other method is a single point on those of r²SCAN+rVV10. A film is a bulk cell, strained from its own composition's stress-free polar phase. This phase takes its lowest orientation on that plane in r²SCAN+rVV10, while the polar one that it's set against isn't turned. The other methods mostly keep that orientation, which needn't be their lowest. The nearest checks against measurements follow, for r²SCAN+rVV10. The tetragonal phase's energy over the monoclinic's at 0 K, against the heats of that change in hot HfO2 and ZrO2: 28% too high on 2 values (mark 30%); the change is 98% off. This missed our marks. Whether the dopants with which one lab found a high remanent polarisation (Y, La, Sr, Ba, Nd, Sm and Er) favour polar over monoclinic HfO2, at 6.25%, more than those with a low one (Al, Ga, In, Mg, Co and Ni): 42 of 42 pairs go the right way. This met our marks. The order within either group wasn't tested. Which way HfO2's phases move with more Y, Sr, Ba, Mg or Ce, against experiment: 5 of 6 go the right way. This met our marks. The wrong one is Mg's."], "members": [{"member": "Hf0.5Zr0.5O2", "r²SCAN+rVV10": 0.0, "r²SCAN": 0.0, "PBEsol": 0.0, "LDA": 0.0, "HSE06": 0.0}, {"member": "HfO2", "r²SCAN+rVV10": 0.0, "r²SCAN": 0.0, "PBEsol": 0.0, "LDA": 0.0, "HSE06": 0.0}, {"member": "ZrO2", "r²SCAN+rVV10": 0.0, "r²SCAN": 0.0, "PBEsol": 0.0, "LDA": 0.0, "HSE06": 0.0}], "agreement": {"margin": 2.0, "all methods": {"on_each_member's_sign": {"agree": 0, "disagree": 0, "too_close_to_tell": 3}, "on_each_pair's_order": {"agree": 0, "disagree": 0, "too_close_to_tell": 3}}, "r²SCAN against r²SCAN+rVV10": {"on_each_member's_sign": {"agree": 0, "disagree": 0, "too_close_to_tell": 3}, "on_each_pair's_order": {"agree": 0, "disagree": 0, "too_close_to_tell": 3}, "mean_difference": 0.0, "mean_absolute_difference_as_percent_of_the_mean_size": null, "mean_absolute_difference_in_changes_between_members_as_percent_of_their_mean_size": null}, "PBEsol against r²SCAN+rVV10": {"on_each_member's_sign": {"agree": 0, "disagree": 0, "too_close_to_tell": 3}, "on_each_pair's_order": {"agree": 0, "disagree": 0, "too_close_to_tell": 3}, "mean_difference": 0.0, "mean_absolute_difference_as_percent_of_the_mean_size": null, "mean_absolute_difference_in_changes_between_members_as_percent_of_their_mean_size": null}, "LDA against r²SCAN+rVV10": {"on_each_member's_sign": {"agree": 0, "disagree": 0, "too_close_to_tell": 3}, "on_each_pair's_order": {"agree": 0, "disagree": 0, "too_close_to_tell": 3}, "mean_difference": 0.0, "mean_absolute_difference_as_percent_of_the_mean_size": null, "mean_absolute_difference_in_changes_between_members_as_percent_of_their_mean_size": null}, "HSE06 against r²SCAN+rVV10": {"on_each_member's_sign": {"agree": 0, "disagree": 0, "too_close_to_tell": 3}, "on_each_pair's_order": {"agree": 0, "disagree": 0, "too_close_to_tell": 3}, "mean_difference": 0.0, "mean_absolute_difference_as_percent_of_the_mean_size": null, "mean_absolute_difference_in_changes_between_members_as_percent_of_their_mean_size": null}}}, {"quantity": "the polar phase's gap, in eV", "methods_and_checks": ["DFT, from structures that the learned potential PET-MAD proposed. Each semilocal functional has its own relaxations, and any other method is a single point on those of r²SCAN+rVV10. A film is a bulk cell, strained from its own composition's stress-free polar phase. The gap counts a defect's level. The nearest checks against measurements follow. The HSE06 gap, against a film of Hf0.5Zr0.5O2: 6% too high on 1 value (mark 10%). This met our marks."], "members": [{"member": "Hf0.5Zr0.5O2", "r²SCAN+rVV10": 4.62, "r²SCAN": 4.61, "PBEsol": 4.05, "LDA": 4.08, "HSE06": 5.76}, {"member": "HfO2", "r²SCAN+rVV10": 4.99, "r²SCAN": 4.99, "PBEsol": 4.38, "LDA": 4.37, "HSE06": 6.16}, {"member": "ZrO2", "r²SCAN+rVV10": 4.4, "r²SCAN": 4.4, "PBEsol": 3.85, "LDA": 3.89, "HSE06": 5.52}], "agreement": {"margin": 0.03, "all methods": {"on_each_member's_sign": {"agree": 3, "disagree": 0}, "on_each_pair's_order": {"agree": 3, "disagree": 0}}, "r²SCAN against r²SCAN+rVV10": {"on_each_member's_sign": {"agree": 3, "disagree": 0}, "on_each_pair's_order": {"agree": 3, "disagree": 0}, "mean_difference": -0.00333, "mean_absolute_difference_as_percent_of_the_mean_size": 0.1, "mean_absolute_difference_in_changes_between_members_as_percent_of_their_mean_size": 1.7}, "PBEsol against r²SCAN+rVV10": {"on_each_member's_sign": {"agree": 3, "disagree": 0}, "on_each_pair's_order": {"agree": 3, "disagree": 0}, "mean_difference": -0.577, "mean_absolute_difference_as_percent_of_the_mean_size": 12.3, "mean_absolute_difference_in_changes_between_members_as_percent_of_their_mean_size": 10.2}, "LDA against r²SCAN+rVV10": {"on_each_member's_sign": {"agree": 3, "disagree": 0}, "on_each_pair's_order": {"agree": 3, "disagree": 0}, "mean_difference": -0.557, "mean_absolute_difference_as_percent_of_the_mean_size": 11.9, "mean_absolute_difference_in_changes_between_members_as_percent_of_their_mean_size": 18.6}, "HSE06 against r²SCAN+rVV10": {"on_each_member's_sign": {"agree": 3, "disagree": 0}, "on_each_pair's_order": {"agree": 3, "disagree": 0}, "mean_difference": 1.14, "mean_absolute_difference_as_percent_of_the_mean_size": 24.5, "mean_absolute_difference_in_changes_between_members_as_percent_of_their_mean_size": 8.5}}}, {"quantity": "the barrier to uniform reversal by the tetragonal structure, in meV per formula unit", "methods_and_checks": ["DFT, from structures that the learned potential PET-MAD proposed. Each semilocal functional has its own relaxations, and any other method is a single point on those of r²SCAN+rVV10. A film is a bulk cell, strained from its own composition's stress-free polar phase. A barrier is its top over the starting state, so it leaves out the larger climb from any lower structure on the way. Barriers have no measured values. The nearest checks against measurements follow, for r²SCAN+rVV10. The steepest slope of a uniform reversal's energy against its polarisation, on the route where it's least, against the coercive fields along c of (111) HfO2 films with Ce, Y or Zr: 7.7 times as large on 5 values (mark 50%). This missed our marks. Films switch by nuclei and moving walls."], "members": [{"member": "Hf0.5Zr0.5O2", "note": "No value, for a reason that its own record gives."}, {"member": "HfO2", "r²SCAN+rVV10": 86.3, "r²SCAN": 84.1, "PBEsol": 79.6, "LDA": 82.6, "HSE06": 72.9}, {"member": "ZrO2", "note": "Its own record lists a doubt. In r²SCAN the band by the tetragonal structure settled on another way than in r²SCAN+rVV10, so its top (37.7 meV per formula unit) isn't counted as this route's barrier.", "r²SCAN+rVV10": 44.1, "PBEsol": 42.3, "LDA": 41.4, "HSE06": 37.5}], "agreement": {"margin": 2.0, "all methods": {"on_each_member's_sign": {"agree": 2, "disagree": 0}, "on_each_pair's_order": {"agree": 1, "disagree": 0}}, "PBEsol against r²SCAN+rVV10": {"on_each_member's_sign": {"agree": 2, "disagree": 0}, "on_each_pair's_order": {"agree": 1, "disagree": 0}, "mean_difference": -4.25, "mean_absolute_difference_as_percent_of_the_mean_size": 6.5, "mean_absolute_difference_in_changes_between_members_as_percent_of_their_mean_size": 11.6}, "LDA against r²SCAN+rVV10": {"on_each_member's_sign": {"agree": 2, "disagree": 0}, "on_each_pair's_order": {"agree": 1, "disagree": 0}, "mean_difference": -3.2, "mean_absolute_difference_as_percent_of_the_mean_size": 4.9, "mean_absolute_difference_in_changes_between_members_as_percent_of_their_mean_size": 2.4}, "HSE06 against r²SCAN+rVV10": {"on_each_member's_sign": {"agree": 2, "disagree": 0}, "on_each_pair's_order": {"agree": 1, "disagree": 0}, "mean_difference": -10.0, "mean_absolute_difference_as_percent_of_the_mean_size": 15.3, "mean_absolute_difference_in_changes_between_members_as_percent_of_their_mean_size": 16.1}}}, {"quantity": "the barrier to uniform reversal across the cation planes, in meV per formula unit", "methods_and_checks": ["DFT, from structures that the learned potential PET-MAD proposed. Each semilocal functional has its own relaxations, and any other method is a single point on those of r²SCAN+rVV10. A film is a bulk cell, strained from its own composition's stress-free polar phase. A barrier is its top over the starting state, so it leaves out the larger climb from any lower structure on the way. Barriers have no measured values. The nearest checks against measurements follow, for r²SCAN+rVV10. The steepest slope of a uniform reversal's energy against its polarisation, on the route where it's least, against the coercive fields along c of (111) HfO2 films with Ce, Y or Zr: 7.7 times as large on 5 values (mark 50%). This missed our marks. Films switch by nuclei and moving walls."], "members": [{"member": "Hf0.5Zr0.5O2", "r²SCAN+rVV10": 125.4, "r²SCAN": 139.7, "PBEsol": 130.6, "LDA": 124.8, "HSE06": 157.1}, {"member": "HfO2", "r²SCAN+rVV10": 145.3, "r²SCAN": 160.2, "PBEsol": 149.1, "LDA": 143.7, "HSE06": 173.3}, {"member": "ZrO2", "r²SCAN+rVV10": 107.0, "r²SCAN": 121.1, "PBEsol": 113.7, "LDA": 108.2, "HSE06": 142.5}], "agreement": {"margin": 2.0, "all methods": {"on_each_member's_sign": {"agree": 3, "disagree": 0}, "on_each_pair's_order": {"agree": 3, "disagree": 0}}, "r²SCAN against r²SCAN+rVV10": {"on_each_member's_sign": {"agree": 3, "disagree": 0}, "on_each_pair's_order": {"agree": 3, "disagree": 0}, "mean_difference": 14.4, "mean_absolute_difference_as_percent_of_the_mean_size": 11.5, "mean_absolute_difference_in_changes_between_members_as_percent_of_their_mean_size": 2.1}, "PBEsol against r²SCAN+rVV10": {"on_each_member's_sign": {"agree": 3, "disagree": 0}, "on_each_pair's_order": {"agree": 3, "disagree": 0}, "mean_difference": 5.23, "mean_absolute_difference_as_percent_of_the_mean_size": 4.2, "mean_absolute_difference_in_changes_between_members_as_percent_of_their_mean_size": 7.6}, "LDA against r²SCAN+rVV10": {"on_each_member's_sign": {"agree": 3, "disagree": 0}, "on_each_pair's_order": {"agree": 3, "disagree": 0}, "mean_difference": -0.333, "mean_absolute_difference_as_percent_of_the_mean_size": 0.9, "mean_absolute_difference_in_changes_between_members_as_percent_of_their_mean_size": 7.3}, "HSE06 against r²SCAN+rVV10": {"on_each_member's_sign": {"agree": 3, "disagree": 0}, "on_each_pair's_order": {"agree": 3, "disagree": 0}, "mean_difference": 31.7, "mean_absolute_difference_as_percent_of_the_mean_size": 25.2, "mean_absolute_difference_in_changes_between_members_as_percent_of_their_mean_size": 19.6}}}, {"quantity": "the barrier on the lowest free path found, in meV per formula unit", "methods_and_checks": ["DFT, from structures that the learned potential PET-MAD proposed. Each semilocal functional has its own relaxations, and any other method is a single point on those of r²SCAN+rVV10. A film is a bulk cell, strained from its own composition's stress-free polar phase. A barrier is its top over the starting state, so it leaves out the larger climb from any lower structure on the way. On a free path the rows of atoms needn't reverse in step, so its barrier depends on the cell's size. The main method is r²SCAN+rVV10. The other methods have only the saddle that is highest in the main one. Barriers have no measured values. The nearest checks against measurements follow, for r²SCAN+rVV10. The steepest slope of a uniform reversal's energy against its polarisation, on the route where it's least, against the coercive fields along c of (111) HfO2 films with Ce, Y or Zr: 7.7 times as large on 5 values (mark 50%). This missed our marks. Films switch by nuclei and moving walls."], "members": [{"member": "Hf0.5Zr0.5O2", "note": "Its own record lists a doubt. On the free path HSE06 has only a point at the r²SCAN+rVV10 top, and is much lower there. Its own top may lie elsewhere on that path and be higher.", "r²SCAN+rVV10": 33.1, "r²SCAN": 23.8, "PBEsol": 29.5, "LDA": 39.9, "HSE06": 17.2}, {"member": "HfO2", "note": "Its rows are in step at its top. Its own record lists a doubt. On the free path HSE06 has only a point at the r²SCAN+rVV10 top, and is much lower there. Its own top may lie elsewhere on that path and be higher. The free path's top lies at 0.70 eV a cell in PET-MAD and 1.50 in r²SCAN+rVV10, where an atom has moved 0.10 Å from the path. So the search is a poor guide here, and it wasn't tested that this saddle still joins the two states.", "r²SCAN+rVV10": 46.9, "r²SCAN": 31.0, "PBEsol": 42.2, "LDA": 52.1, "HSE06": 16.2}, {"member": "ZrO2", "r²SCAN+rVV10": 40.0, "PBEsol": 41.6, "LDA": 40.4}]}, {"quantity": "the polarisation that reverses by the tetragonal structure, in μC/cm²", "methods_and_checks": ["DFT, from structures that the learned potential PET-MAD proposed. Each semilocal functional has its own relaxations, and any other method is a single point on those of r²SCAN+rVV10. A film is a bulk cell, strained from its own composition's stress-free polar phase. The nearest checks against measurements follow, for r²SCAN+rVV10. The polarisation by the tetragonal route, against spontaneous ones inferred from Y-doped HfO2 films: 12% off on 3 values (mark 20%). This met our marks. That polarisation, against √3 times the remanent one of (111) HfO2 films with Ce, Y or Zr: 2.1 times as large on 5 values (mark 20%); the changes are 46% off; 2 of 2 go the right way. This missed our marks. A remanent value counts only the part of a film that is polar and switches."], "members": [{"member": "Hf0.5Zr0.5O2", "r²SCAN+rVV10": 58.3, "r²SCAN": 56.2, "PBEsol": 58.7, "LDA": 61.0}, {"member": "HfO2", "r²SCAN+rVV10": 58.0, "r²SCAN": 55.9, "PBEsol": 58.3, "LDA": 60.9}, {"member": "ZrO2", "r²SCAN+rVV10": 58.5, "r²SCAN": 56.4, "PBEsol": 59.1, "LDA": 61.1}], "agreement": {"margin": 0.3, "all methods": {"on_each_member's_sign": {"agree": 3, "disagree": 0}, "on_each_pair's_order": {"agree": 0, "disagree": 0, "too_close_to_tell": 3}}, "r²SCAN against r²SCAN+rVV10": {"on_each_member's_sign": {"agree": 3, "disagree": 0}, "on_each_pair's_order": {"agree": 1, "disagree": 0, "too_close_to_tell": 2}, "mean_difference": -2.1, "mean_absolute_difference_as_percent_of_the_mean_size": 3.6, "mean_absolute_difference_in_changes_between_members_as_percent_of_their_mean_size": 0.0}, "PBEsol against r²SCAN+rVV10": {"on_each_member's_sign": {"agree": 3, "disagree": 0}, "on_each_pair's_order": {"agree": 1, "disagree": 0, "too_close_to_tell": 2}, "mean_difference": 0.433, "mean_absolute_difference_as_percent_of_the_mean_size": 0.7, "mean_absolute_difference_in_changes_between_members_as_percent_of_their_mean_size": 60.0}, "LDA against r²SCAN+rVV10": {"on_each_member's_sign": {"agree": 3, "disagree": 0}, "on_each_pair's_order": {"agree": 0, "disagree": 0, "too_close_to_tell": 3}, "mean_difference": 2.73, "mean_absolute_difference_as_percent_of_the_mean_size": 4.7, "mean_absolute_difference_in_changes_between_members_as_percent_of_their_mean_size": 60.0}}}, {"quantity": "the polarisation that reverses across the cation planes, in μC/cm²", "methods_and_checks": ["DFT, from structures that the learned potential PET-MAD proposed. Each semilocal functional has its own relaxations, and any other method is a single point on those of r²SCAN+rVV10. A film is a bulk cell, strained from its own composition's stress-free polar phase. The nearest checks against measurements follow, for r²SCAN+rVV10. The polarisation by the tetragonal route, against spontaneous ones inferred from Y-doped HfO2 films: 12% off on 3 values (mark 20%). This met our marks. That polarisation, against √3 times the remanent one of (111) HfO2 films with Ce, Y or Zr: 2.1 times as large on 5 values (mark 20%); the changes are 46% off; 2 of 2 go the right way. This missed our marks. A remanent value counts only the part of a film that is polar and switches."], "members": [{"member": "Hf0.5Zr0.5O2", "r²SCAN+rVV10": 65.5, "r²SCAN": 66.9, "PBEsol": 65.3, "LDA": 65.1}, {"member": "HfO2", "r²SCAN+rVV10": 66.7, "r²SCAN": 68.1, "PBEsol": 66.5, "LDA": 66.0}, {"member": "ZrO2", "r²SCAN+rVV10": 64.2, "r²SCAN": 65.7, "PBEsol": 64.1, "LDA": 64.0}], "agreement": {"margin": 0.3, "all methods": {"on_each_member's_sign": {"agree": 3, "disagree": 0}, "on_each_pair's_order": {"agree": 3, "disagree": 0}}, "r²SCAN against r²SCAN+rVV10": {"on_each_member's_sign": {"agree": 3, "disagree": 0}, "on_each_pair's_order": {"agree": 3, "disagree": 0}, "mean_difference": 1.43, "mean_absolute_difference_as_percent_of_the_mean_size": 2.2, "mean_absolute_difference_in_changes_between_members_as_percent_of_their_mean_size": 4.0}, "PBEsol against r²SCAN+rVV10": {"on_each_member's_sign": {"agree": 3, "disagree": 0}, "on_each_pair's_order": {"agree": 3, "disagree": 0}, "mean_difference": -0.167, "mean_absolute_difference_as_percent_of_the_mean_size": 0.3, "mean_absolute_difference_in_changes_between_members_as_percent_of_their_mean_size": 4.0}, "LDA against r²SCAN+rVV10": {"on_each_member's_sign": {"agree": 3, "disagree": 0}, "on_each_pair's_order": {"agree": 3, "disagree": 0}, "mean_difference": -0.433, "mean_absolute_difference_as_percent_of_the_mean_size": 0.7, "mean_absolute_difference_in_changes_between_members_as_percent_of_their_mean_size": 20.0}}}]}